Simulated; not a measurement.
{"formula": "Y4Ru3Zn", "space_group": "P4/mmm", "property": "orbital make-up of the electronic states", "method": {"name": "r²SCAN, with Löwdin's projections of the states", "program": "our DFT code", "known_error": "In our tests on 61 crystals, our DFT code and VASP agreed within 0.05 eV on a centre and 1 point on a share nine times in ten, but another choice of orbitals often changes a share by 10 to 60% of itself, and typically moves a centre by 0.1 eV, or by 0.3 for an early metal's d and 0.7 for a metal's p."}, "notes": ["Our DFT code projects the states on free atoms' orbitals, made orthogonal by Löwdin's method, and our own script averages over energy, so counts and shares are approximate.", "A shell's centre is the mean energy of the middle 80% of its filled states, over all its element's atoms, and its marks are the means around their 10% and 90% points. Its count includes its share of the bonds, so a formally empty shell has one too.", "In our tests against measurement (in arXiv:1505.05245 and arXiv:2007.11150), r²SCAN put the d states of Zn and Cd 1.6 to 3.2 eV too high.", "Energies are from the Fermi level, and states are counted down to −12 eV, or −17 for Y 4d and Zn 3d. A shell may have gaps between its marks, so its centre is a mean and needn't be a level. Weight in a distant band can pull a mark far out, and the centre too.", "Densities of states are of both spins, and are converged to about 5%, except beside narrow peaks and in dips. Those at the Fermi level are averaged over about 0.1 eV, so beside a steep edge they take in its tail.", "The rest of the states lies in shells that aren't named, such as most elements' outer s, or in no orbital, as between the atoms. Most metals' empty p shells aren't projected on, so their neighbours' counts and shares take in part of that weight.", "The d shell of Y is wide enough to take in part of the neighbours' states, so its weight in the filled states and at the Fermi level can be too high."], "structure": {"cell": {"a": 4.836, "c": 6.903}, "sites": [["Y", "4i", 0, 0.5, 0.2419], ["Ru", "1a", 0, 0, 0], ["Ru", "1b", 0, 0, 0.5], ["Ru", "1c", 0.5, 0.5, 0], ["Zn", "1d", 0.5, 0.5, 0.5]], "relaxed_in": "r²SCAN", "starting_structure": "a calculated one from the Alexandria database"}, "values": {"filled_shells": {"Y 4d": {"electrons_per_atom": 2.1, "centre_eV": -1.96, "lower_mark_eV": -3.6, "upper_mark_eV": -0.6}, "Ru 4d": {"electrons_per_atom": 7.5, "centre_eV": -1.66, "lower_mark_eV": -2.7, "upper_mark_eV": -0.8}, "Zn 3d": {"electrons_per_atom": 9.9, "centre_eV": -7.51, "lower_mark_eV": -7.5, "upper_mark_eV": -7.5}}, "states_at_the_fermi_level_per_eV_per_atom": 0.51, "mean_states_per_eV_per_atom_in_ranges_from_the_fermi_level": {"−1.5 to 0 eV": 1.15, "−0.3 to 0 eV": 0.32, "0 to 0.3 eV": 0.53, "0 to 1.5 eV": 0.53}, "shares_at_the_fermi_level_percent": {"Y 4d": 40, "Ru 4d": 32, "the rest": 28}, "states_at_the_fermi_level_per_eV_per_atom_of_its_element": {"Y 4d": 0.41, "Ru 4d": 0.43, "Zn 3d": 0.01}}, "ground_state": {"method": "r²SCAN", "program": "our DFT code", "energy_above_hull_meV_per_atom": 0, "magnetic_order": "none"}, "notes_on_the_results": {"notes": ["Within 1.5 eV of the Fermi level the density of states, per eV and atom and averaged over about 0.1 eV, is highest (2.37) at the lower end of that range. Within 1.5 eV of the Fermi level it is lowest (0.28) at −0.20 eV."]}, "run_times": {"this_property": ["Our DFT code, r²SCAN single point with density of states (8 atoms, 320 k-points, 1,960-point k-mesh for the density of states): 16 s on 16 vCPUs (AMD EPYC)."]}}